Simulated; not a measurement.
{"formula": "Ba6PN2F3", "space_group": "C2/m", "property": "relaxed structure and formation energy", "method": {"name": "r²SCAN+rVV10", "program": "dft"}, "notes": ["A learned potential took the relaxation's first steps, and DFT finished it. No distortion of lower symmetry was looked for, except any that an order of spins or orbitals brings, so the crystal may be unstable against one.", "The hull is built from a list of measured and predicted phases of these elements, in the same method. Most of those were relaxed by a learned potential and then loosely by DFT, which in a few left the potential's cell as it was.", "A label such as Ba1 counts that element's sites, in the structure's order.", "The formation energy is relative to bcc Ba, black P (measured enthalpies usually start from red P or else from white P, which lies higher), N₂ molecules and F₂ molecules.", "Our list of phases has no other structure of this formula, so none was compared.", "The gap in r²SCAN+rVV10 is typically 20 to 30% too narrow, by our tests."], "structure": {"cell": {"a": 7.175, "b": 12.469, "c": 7.025, "beta": 110.8}, "sites": [["Ba", "4i", 0.281, 0, 0.7531], ["Ba", "8j", 0.2325, 0.3162, 0.7658], ["P", "2a", 0, 0, 0], ["N", "4g", 0, 0.3313, 0], ["F", "2d", 0, 0.5, 0.5], ["F", "4h", 0, 0.1622, 0.5]], "relaxed_in": "r²SCAN+rVV10", "before_relaxation": {"source": "a calculated one from the Alexandria database", "space_group": "C2/m", "cell": {"a": 7.281, "b": 12.65, "c": 7.262, "beta": 109.02}, "sites": [["Ba", "4i", 0.2907, 0, 0.7656], ["Ba", "8j", 0.2421, 0.317, 0.7715], ["P", "2a", 0, 0, 0], ["N", "4g", 0, 0.3344, 0], ["F", "2d", 0, 0.5, 0.5], ["F", "4h", 0, 0.1768, 0.5]]}}, "values": {"formation_energy_eV_per_atom": -2.084, "energy_above_hull_meV_per_atom": 61, "cohesive_energy_eV_per_atom": 4.51, "band_gap_eV": 1.24, "gap_is_direct": true, "least_direct_gap_eV": 1.24, "density_g_per_cm3": 5.31, "volume_Å3_per_atom": 24.48, "magnetic_order": "none", "dimensions_of_bonding": 3, "is_polar": false, "nearest_neighbours_Å": {"Ba–N": 2.73, "Ba–F": 2.76, "Ba–P": 3.07}, "neighbours": {"Ba1": "3 F (1 at 2.76 and 2 at 2.96 Å), 2 N at 2.82 Å and 1 P at 3.09 Å [BaF₃N₂P octahedron, angles 84 to 96°]", "Ba2": "2 N at 2.73 and 2.74 Å, 3 F (1 at 2.78, 1 at 3.05 and 1 at 3.13 Å) and 1 P at 3.07 Å [BaN₂F₃P octahedron, uneven bonds, angles 82 to 98°]", "P": "6 Ba (4 at 3.07 and 2 at 3.09 Å)", "N": "6 Ba (2 at 2.73, 2 at 2.74 and 2 at 2.82 Å)", "F1": "6 Ba (2 at 2.76 and 4 at 3.05 Å)", "F2": "6 Ba (2 at 2.78, 2 at 2.96 and 2 at 3.13 Å)"}, "shortest_distances_of_other_pairs_Å": {"Ba–Ba": 3.61}, "lowest_mixture_of_other_formulas": [{"formula": "Ba3PN", "space_group": "P2_1/c", "share_of_atoms": 0.417, "formation_energy_eV_per_atom": -0.992, "structure_is_from": "our own calculations"}, {"formula": "Ba2NF", "space_group": "R-3m", "share_of_atoms": 0.333, "formation_energy_eV_per_atom": -2.027, "structure_is_from": "the Materials Project"}, {"formula": "BaF2", "space_group": "Fm-3m", "share_of_atoms": 0.25, "formation_energy_eV_per_atom": -4.222, "structure_is_from": "the Materials Project"}], "energy_above_that_mixture_meV_per_atom": 61}, "notes_on_the_results": {"notes": ["Through its 1 P, 2 N and 3 F, each Ba shares edges with 12 Ba, and corners with 6 Ba (Ba–F/N/P–Ba 170 to 180°).", "No moments survive from a start with parallel spins.", "The band gap is direct, at the zone-boundary point k = (0, 1, 0). The conduction bands are as low at the zone-boundary point k = (0.5, 0.5, −0.5), to within 0.01 eV. Here k is in the reciprocal axes of the conventional cell."], "on_the_method": {"known_error": "On compounds with a large volume per atom in our tests, it missed measured formation enthalpies by 0.06 eV per atom and volumes by 1.7% on average. Its competing phases and elements may have used any of our builds. Put on one zero, their energies agreed within 0.13 meV per atom in nine of ten, but about one magnetic run in fifty ended in another state."}}, "run_times": {"relaxation_and_ground_state": ["The learned potential PET-MAD, first guess at the structure, which DFT may not use (12 atoms): 15 s on 4 vCPUs (AMD EPYC).", "r²SCAN+rVV10 single point (12 atoms, 36 k-points, spin-polarised): 13 s on 4 vCPUs (AMD EPYC).", "r²SCAN+rVV10 single point (12 atoms, 135 k-points): 9 s on 16 vCPUs (AMD EPYC).", "r²SCAN+rVV10 relaxation (12 atoms, 36 k-points, 7 steps): 12 s on 16 vCPUs (AMD EPYC).", "r²SCAN+rVV10 single point with band energies, 2 runs (12 atoms, 36 k-points): 6 s (bands at 43 k-points) and 12 s (bands at 80 k-points) on 16 vCPUs (AMD EPYC).", "Together these used 12 vCPU-minutes."]}}